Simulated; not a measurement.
{"formula": "Ag3Bi3AlS8", "space_group": "R-3m", "property": "relaxed structure and formation energy", "method": {"name": "r²SCAN", "program": "dft", "known_error": "On compounds other than oxides and halides in our tests, it missed measured formation enthalpies by 0.06 eV per atom and volumes by 1.6% on average. Its competing phases and elements may have used any of our builds. Put on one zero, their energies agreed within 0.13 meV per atom in nine of ten, but about one magnetic run in fifty ended in another state."}, "notes": ["A learned potential took the relaxation's first steps, and DFT finished it. No distortion of lower symmetry was looked for, except any that an order of spins or orbitals brings, so the crystal may be unstable against one.", "The values with spin–orbit coupling rest on a further run, with no atom moved. All the others leave it out. In our tests on four compounds of Pb, formation energies lay 0.12 eV per atom below measured enthalpies on average without the coupling, and 0.03 below with it.", "The hull is built from a list of measured and predicted phases of these elements, in the same method. Most of those were relaxed by a learned potential and then loosely by DFT, which in a few left the potential's cell as it was.", "In our tests the cohesive energies of 22 transition metals missed by 0.4 eV per atom on average, and a compound carries its elements' errors in proportion.", "Without spin–orbit coupling, which lowers free atoms of Tl, Pb, Bi and Po, the cohesive energy is too high.", "The states at the Fermi level are averaged over about 0.1 eV.", "A label such as S1 counts that element's sites, in the structure's order.", "Our list of phases has no other structure of this formula, so none was compared."], "values": {"formation_energy_eV_per_atom": -0.429, "energy_above_hull_meV_per_atom": 58, "cohesive_energy_eV_per_atom": 3.27, "band_gap_eV": 0.0, "states_at_fermi_level_per_eV_per_atom": 0.29, "unenhanced_sommerfeld_coefficient_mJ_per_K2_per_mol_of_atoms": 0.69, "density_g_per_cm3": 6.13, "volume_Å3_per_atom": 22.27, "magnetic_order": "none", "formation_energy_with_spin_orbit_eV_per_atom": -0.368, "band_gap_with_spin_orbit_eV": 0.0, "states_at_fermi_level_with_spin_orbit_per_eV_per_atom": 0.29, "dimensions_of_bonding": 3, "is_polar": false, "nearest_neighbours_Å": {"Al–S": 2.48, "Ag–S": 2.72, "Bi–S": 2.79}, "neighbours": {"Ag": "6 S at 2.72 Å [AgS₆ octahedron, angles 79 to 101°]", "Bi": "6 S (2 at 2.79 and 4 at 2.82 Å) [BiS₆ octahedron, angles 78 to 102°]", "Al": "6 S at 2.48 Å [AlS₆ octahedron]", "S1": "3 Ag at 2.72 Å and 3 Bi at 2.79 Å", "S2": "1 Al at 2.48 Å, 2 Ag at 2.72 Å and 2 Bi at 2.82 Å"}, "shortest_distances_of_other_pairs_Å": {"Ag–Bi": 3.88, "Ag–Al": 3.88, "Ag–Ag": 3.91, "Bi–Bi": 3.91, "Bi–Al": 3.91}, "lowest_mixture_of_other_formulas": [{"formula": "AgBi3S5", "space_group": "C2/m", "share_of_atoms": 0.4, "formation_energy_eV_per_atom": -0.383, "structure_is_from": "the Materials Project"}, {"formula": "AgAlS2", "space_group": "I-42d", "share_of_atoms": 0.267, "formation_energy_eV_per_atom": -0.913, "structure_is_from": "the Materials Project"}, {"formula": "AgBiS2", "space_group": "P3_121", "share_of_atoms": 0.267, "formation_energy_eV_per_atom": -0.32, "structure_is_from": "our own calculations"}, {"formula": "AgS2", "space_group": "Pa-3", "share_of_atoms": 0.067, "formation_energy_eV_per_atom": -0.08, "structure_is_by_analogy": true}], "energy_above_that_mixture_meV_per_atom": 58}, "structure": {"cell": {"a": 7.823, "c": 18.913}, "sites": [["Ag", "9d", 0.5, 0, 0.5], ["Bi", "9e", 0.5, 0, 0], ["Al", "3a", 0, 0, 0], ["S", "6c", 0, 0, 0.2467], ["S", "18h", 0.1474, 0.8526, 0.0778]], "relaxed_in": "r²SCAN", "before_relaxation": {"source": "a calculated one from the Alexandria database", "space_group": "R-3m", "cell": {"a": 7.856, "c": 19.09}, "sites": [["Ag", "9d", 0.5, 0, 0.5], ["Bi", "9e", 0.5, 0, 0], ["Al", "3a", 0, 0, 0], ["S", "6c", 0, 0, 0.2465], ["S", "18h", 0.1466, 0.8534, 0.0775]]}}, "notes_on_the_results": {"notes": ["Through its 6 S, Ag shares edges with 4 Ag, 4 Bi and 2 Al, and corners with 6 Bi. Through its 6 S, Bi shares edges with 4 Ag, 4 Bi and 2 Al, and corners with 6 Ag. Through its 6 S, Al shares edges with 6 Ag and 6 Bi.", "The formation energy is relative to fcc Ag, rhombohedral Bi, fcc Al and orthorhombic S₈.", "No lower state came from starting with parallel spins.", "Its Fermi level lies about 0.4 eV below a gap of about 1.0 eV, with 1 hole between them for every 15 atoms."]}, "run_times": {"relaxation_and_ground_state": ["The learned potential PET-MAD, first guess at the structure, which DFT may not use (15 atoms): 15 s on 4 vCPUs (Intel Xeon).", "r²SCAN single point, 4 runs (15 atoms): from 9 s (98 k-points, light settings) to 16 s (98 k-points, spin-polarised, light settings) on 4 vCPUs (AMD EPYC), summing to 53 s.", "r²SCAN single point (15 atoms, 7×7×7 k-mesh): 9 s on 16 vCPUs (AMD EPYC).", "r²SCAN relaxation (15 atoms, 5×5×5 k-mesh, 5 steps): 10 s on 16 vCPUs (AMD EPYC).", "r²SCAN single point with band energies (15 atoms, 5×5×5 k-mesh, bands at 101 k-points): 16 s on 16 vCPUs (AMD EPYC).", "r²SCAN single point with density of states (15 atoms, 4×4×4 k-mesh, 8×8×8 k-mesh for the density of states): 10 s on 16 vCPUs (AMD EPYC).", "r²SCAN+SOC single point with density of states (15 atoms, 4×4×4 k-mesh, 8×8×8 k-mesh for the density of states): 24 s on 16 vCPUs (AMD EPYC).", "Together these used 23 vCPU-minutes."]}}